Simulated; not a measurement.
{"formula": "K4AgMg3F12", "space_group": "Im-3m", "property": "magnetic ground state among collinear orders", "method": {"name": "r²SCAN", "program": "dft", "known_error": "On insulators without a U in our tests, it told rightly whether a magnet has a net moment or is an antiferromagnet in 124 of 135, missed measured ordered moments by 0.4 μB on average, and gave an order to 9 of 22 that really have none. Its competing phases and elements may have used any of our builds. Put on one zero, their energies agreed within 0.13 meV per atom in nine of ten, but about one magnetic run in fifty ended in another state."}, "notes": ["The moments are spins alone, and a site's is that within a sphere whose radius is about 0.4 of its atom's shortest bond.", "A label such as F2 counts that element's sites, in the structure's order."], "caution": "Some of these results are doubtful; see the notes after them.", "values": {"magnetic_order": "ferromagnetic", "kind_of_order_is_decided_in_this_method": false, "net_moment_μB_per_formula_unit": 1.0, "magnetisation_T": 0.043, "site_moments_μB": {"Ag": 0.61, "F2": [0.1, 0.03]}, "list_of_orders_from_another_structure_or_filling": [{"order": "spins opposed in half of the Ag–Ag pairs at 7.07 Å", "energy_meV_per_magnetic_atom": -0.1}, {"order": "spins opposed in all of the Ag–Ag pairs at 7.07 Å", "energy_meV_per_magnetic_atom": 0.0}, {"order": "parallel spins", "energy_meV_per_magnetic_atom": 0}]}, "structure": {"cell": {"a": 8.16}, "sites": [["K", "8c", 0.25, 0.25, 0.25], ["Ag", "2a", 0, 0, 0], ["Mg", "6b", 0, 0.5, 0.5], ["F", "12d", 0.25, 0, 0.5], ["F", "12e", 0.2645, 0, 0]], "relaxed_in": "r²SCAN", "starting_structure": "a calculated one from the Alexandria database"}, "ground_state": {"method": "r²SCAN", "program": "dft", "energy_above_hull_meV_per_atom": 35}, "notes_on_the_results": {"notes": ["By their coarse meshes of k-points, the list's energies can be several meV off.", "The runs in the list of orders had another structure, spin state or filling of the orbitals than the ground state, so their energies don't measure the coupling of its spins.", "The magnetic order is undecided, since the lowest states are too close to rank with confidence. One of them has opposed spins and no net moment, and the values are for another. The spins lie 7.1 Å or more apart and hardly couple, so they would be paramagnetic at all but the lowest temperatures.", "No state is clearly lower than this one, of those found from 11 collinear starts. The list's distances and energies, per Ag, are from rougher runs with fewer k-points, on one structure close to the final one. With the two compared states relaxed and with the full k-points, the best other state lies 0.1 meV per Ag lower. That is so slight that parallel spins are shown by convention. In the rougher runs, an opposed order at −0.1 meV per Ag has a gap in r²SCAN that is 0.06 eV wider than parallel spins'.", "Parallel spins gain 170 meV per Ag on leaving the crystal's symmetry, under which the electrons share a degenerate level's orbitals equally. That comes from filling some of those orbitals rather than others, together with the distortion, and mostly from the filling if the atoms hardly move.", "A distortion to a lower symmetry strains the crystal by up to 1.8% and shifts atoms by up to 0.07 Å, which is averaged out in the structure that is given. Before that averaging, Ag has 6 F (2 at 2.05 and 4 at 2.21 Å).", "Without a U, the gap in r²SCAN of a compound with moments on an open d shell can be several times too narrow."]}}